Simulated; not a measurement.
{"formula": "BaIr2In3", "space_group": "Cmcm", "property": "electric field gradients and quadrupole couplings", "method": {"name": "r²SCAN", "program": "dft", "known_error": "These runs use's own PAW data, which differ from the ground state's."}, "notes": ["The gradients are for atoms at rest. Vzz is the tensor's principal value of largest size. A coupling is the size of eQVzz/h, for the isotope's tabulated quadrupole moment Q (Stone, IAEA, INDC(NDS)-0833, 2021). A site's number counts its element's sites in the structure's order.", "Spin–orbit coupling is left out, which can move the gradients at and beside Ir and In. In our tests it moved some heavy elements' by next to nothing, and Bi's in Bi₂Se₃ by over half.", "At Ba, In1 and In2, a coarser mesh of k-points may change the gradient by up to a quarter, or by 0.04 × 10²¹ V/m² where it is small."], "caution": "Some of these results are doubtful; see the notes after them.", "structure": {"cell": {"a": 11.135, "b": 8.557, "c": 5.936}, "sites": [["Ba", "4c", 0, 0.1483, 0.25], ["Ir", "8e", 0.2992, 0, 0], ["In", "4c", 0, 0.5501, 0.25], ["In", "8g", 0.196, 0.7778, 0.25]], "relaxed_in": "r²SCAN", "starting_structure": "a calculated one from the Alexandria database"}, "values": {"sites": {"Ba": {"Vzz_1e21_V_per_m2": -10.9, "asymmetry": 0.44, "isotope": "137Ba", "quadrupole_coupling_size_MHz": 62.2, "highest_NQR_line_MHz": 32.1}, "Ir": {"Vzz_1e21_V_per_m2": -18.4, "asymmetry": 0.06, "Vzz_axis": "towards a neighbouring Ir", "isotope": "191Ir", "quadrupole_coupling_size_MHz": 362, "highest_NQR_line_MHz": 181}, "In1": {"Vzz_1e21_V_per_m2": -18.4, "asymmetry": 0.95, "isotope": "115In", "quadrupole_coupling_size_MHz": 343, "highest_NQR_line_MHz": 52.8}, "In2": {"Vzz_1e21_V_per_m2": -16.9, "asymmetry": 0.97, "isotope": "115In", "quadrupole_coupling_size_MHz": 315, "highest_NQR_line_MHz": 48.4}}}, "ground_state": {"method": "r²SCAN", "program": "dft", "energy_above_hull_meV_per_atom": 5, "magnetic_order": "none"}, "notes_on_the_results": {"notes": ["Among the atoms of Ir, Vzz lies along 2 different directions.", "By Löwdin's projections in the DFT code, Ir's d orbitals hold 8.20 electrons, and dxy + dx²−y² − (dxz + dyz)/2 − dz² is +0.12, with z along the axis of Vzz. These counts move charge from anions to cations, so they compare only between sites with like neighbours, and to about 0.03 electron. A positive imbalance makes Vzz more positive, but uneven p orbitals, which aren't counted, often outweigh it.", "The gradient at Ir is less sure than the known error says.", "Where the asymmetry is near 1, Vzz's sign and axis say little."]}, "run_times": {"this_property": ["r²SCAN single point with electric field gradients (12 atoms, 672 k-points): 77 s on 4 vCPUs (Intel Xeon).", "r²SCAN single point with electric field gradients on a coarser k-mesh as a check (12 atoms, 336 k-points): 45 s on 4 vCPUs (Intel Xeon).", "r²SCAN single point (12 atoms, 336 k-points): 14 s on 16 vCPUs (AMD EPYC).", "Together these used 12 vCPU-minutes."]}}